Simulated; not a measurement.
{"formula": "SrBi2Nb2O9", "space_group": "Cmc2_1", "property": "the optical frequencies, with the atoms that move in each", "method": {"name": "lattice dynamics at Γ, starting from the crystal as relaxed in HSE06", "program": "our DFT code", "run_in": "HSE06", "as_run": ["Our DFT code calculated the vibrations at Γ by perturbation theory in HSE06, for the relaxed crystal. The force constants come from a coarser k-mesh than usual, and are corrected by the change that r²SCAN shows between the two."], "in_general": "The harmonic frequencies at the zone centre of the primitive cell are calculated in the ground state's own method and magnetic order, for a metal or an insulator. They leave out the longitudinal shift, anharmonicity and the rest of the zone, so they can't show that a crystal is stable. Against 15 or more crystals' measurements, r²SCAN's and HSE06's highest frequency was typically 2 or 3% off, more if soft. Our DFT code gives the force constants, or VASP the forces on displaced atoms, from which our own scripts take them. The scripts impose the crystal's symmetry and the acoustic sum rule, and find the modes."}, "notes": ["Our DFT code calculated the vibrations at Γ by perturbation theory in HSE06, for the relaxed crystal. The force constants come from a coarser k-mesh than usual, and are corrected by the change that r²SCAN shows between the two."], "structure": {"cell": {"a": 25.08, "b": 5.565, "c": 5.605}, "sites": [["Sr", "4a", 0, 0.251, 0], ["Bi", "8b", 0.1999, 0.2177, 0.0955], ["Nb", "8b", 0.0825, 0.25, 0.4991], ["O", "4a", 0, 0.2955, 0.4628], ["O", "8b", 0.0669, 0.0159, 0.7343], ["O", "8b", 0.0835, 0.4817, 0.2041], ["O", "8b", 0.155, 0.1839, 0.461], ["O", "8b", 0.251, 0.4738, 0.2906]], "relaxed_in": "HSE06", "starting_structure": "a calculated one from the Materials Project"}, "values": {"lowest_optical_vibration_at_Γ_in_cm⁻¹": 42, "highest_vibration_at_Γ_without_the_longitudinal_shift_in_cm⁻¹": 904}, "notes_on_the_results": {"notes": ["Optical vibrations at Γ in cm⁻¹, each with the element that has the largest share of its kinetic energy: 42 (47% Bi), 43 (52% Bi), 47 (66% Bi), 49 (88% Bi), 74 (83% Bi), 76 (60% Bi), 85 (92% Bi), 85 (97% Bi), 94 (69% O), 101 (68% O), 102 (48% Bi), 109 (48% Bi), 119 (60% Bi), 127 (48% Nb), 131 (69% Sr), 135 (83% Sr), 138 (74% Bi), 141 (68% O), 141 (43% Sr), 149 (55% O), 151 (85% Bi), 154 (73% O), 156 (60% Nb), 159 (63% Sr), 165 (48% Sr), 175 (52% Sr), 178 (49% Nb), 210 (57% O), 213 (72% O), 215 (74% O), 225 (86% O), 232 (82% O), 233 (69% O), 233 (74% O), 238 (67% O), 244 (95% O), 254 (82% O), 259 (78% O), 273 (95% O), 274 (86% O), 278 (80% O), 279 (86% O), 280 (53% Nb), 300 (96% O), 302 (68% Nb), 309 (92% O), 312 (91% O), 324 (59% O), 324 (68% Nb), 326 (98% O), 339 (76% O), 357 (94% O), 362 (98% O), 370 (49% Nb), 374 (99% O), 422 (91% O), 425 (100% O), 426 (98% O), 434 (91% O), 436 (100% O), 439 (93% O), 448 (98% O), 450 (86% O), 454 (88% O), 468 (97% O), 497 (98% O), 524 (96% O), 543 (99% O), 564 (99% O), 567 (94% O), 578 (98% O), 600 (97% O), 624 (84% O), 633 (87% O), 637 (90% O), 650 (83% O), 651 (90% O), 754 (97% O), 803 (86% O), 903 (98% O), 904 (99% O). In a polar crystal these are the transverse frequencies.", "Each element's frequency in cm⁻¹, if one of its atoms moved in every primitive cell, all in step, with the other atoms held, as a root mean square over sites and directions: Sr 151, Bi 124, Nb 297 and O 437. The root mean square of all the frequencies at Γ, with the three acoustic ones as zero, is 373 cm⁻¹."]}, "run_times": {"this_calculation": ["Our DFT code, HSE06 DFPT Γ-point phonons with their ground state (28 atoms, 15 k-points): 12 min on 32 vCPUs (Intel Xeon).", "Our DFT code, r²SCAN DFPT Γ-point phonons with their ground state, 2 runs (28 atoms): 96 s (15 k-points) and 3.6 min (48 k-points) on 16 vCPUs.", "Together these used 7.5 vCPU-hours."]}}